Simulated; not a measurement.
{"formula": "TiPN3", "space_group": "Amm2", "property": "band gap", "method": {"name": "HSE06, without phonons or spin–orbit coupling, but for the values that name the coupling", "program": "dft", "known_error": "In our tests on 150 semiconductors to which it gave 1 to 4 eV, HSE06 missed the measured gap by 0.3 eV on average, and was up to about 1 eV too narrow in ionic ones."}, "notes": ["HSE06's band edges were sought on its k-mesh, at points where the ground state's bands lie at or near their edges, and where its own levels pointed to a narrower gap. So a place that symmetry doesn't fix is usually taken from those bands, and is only rough.", "Coordinates of k are in the reciprocal axes of the conventional cell."], "caution": "The crystal's structure or ground state is in some doubt; see the notes after the results.", "values": {"band_gap_eV": 1.73, "gap_type": "indirect, but nearly direct", "valence_top_at": "near k = (0.26, 0, 0)", "conduction_bottom_at": "Γ", "least_direct_gap_eV": 1.74, "least_direct_gap_at": "Γ", "band_gap_with_spin_orbit_eV": 1.73}, "structure": {"cell": {"a": 2.825, "b": 5.312, "c": 8.491}, "sites": [["Ti", "2a", 0, 0, 0], ["P", "2b", 0.5, 0, 0.3471], ["N", "2a", 0, 0, 0.2353], ["N", "4e", 0.5, 0.2452, 0.9485]], "relaxed_in": "r²SCAN", "starting_structure": "a calculated one from the Alexandria database"}, "ground_state": {"method": "r²SCAN", "program": "dft", "energy_above_hull_meV_per_atom": 124, "band_gap_eV": 0.89, "magnetic_order": "none"}, "notes_on_the_results": {"notes": ["Spin–orbit coupling doesn't change the gap in r²SCAN on this structure, and so is taken not to change HSE06's.", "The remaining notes are on the crystal's structure and ground state.", "The crystal lies 124 meV per atom above another structure of this formula, one from our own calculations in space group C2/c."]}, "run_times": {"this_property": ["HSE06 single point with band energies (5 atoms, 250 k-points, bands at 3 k-points): 13 s on 16 vCPUs (AMD EPYC).", "r²SCAN+SOC single point with band energies (5 atoms, 224 k-points, with a search for the band edges over many further k-points): 9 s on 16 vCPUs (AMD EPYC).", "Together these used 5.9 vCPU-minutes.", "Of these, the runs added for a study of the band edges with spin–orbit coupling (methods run: r²SCAN+SOC) used 2.4 vCPU-minutes.", "A calculation may also rest on runs that weren't added for it."]}}